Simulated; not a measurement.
{"formula": "Y2Au2In", "space_group": "P4/mbm", "property": "plasma frequency and Fermi velocity", "method": {"name": "r²SCAN", "program": "The DFT code and BoltzTraP2 26.3.1", "known_error": "In our tests on 28 metals, its plasma frequencies missed the measured ones by 13% in the median and were mostly too high, most of all in the magnets Fe and FeSn, at 1.7 and 2.6 times the measured."}, "notes": ["BoltzTraP2 interpolated the bands from 1530 irreducible k-points. The sums over the Fermi surface are at 300 K, without spin–orbit coupling. The plasma frequency is Drude's, unscreened. All electrons are taken to have one mean free path λ, which isn't calculated. Correlations that make electrons heavier are left out."], "values": {"plasma_frequency_eV": 3.94, "rms_fermi_velocity_1e5_m_per_s": 4.68, "resistivity_times_mean_free_path_1e-16_ohm_m2": 16.5, "lowest_plasma_frequency_eV": 2.96, "highest_plasma_frequency_eV": 5.41, "resistivity_times_mean_free_path_along_best_axis_1e-16_ohm_m2": 9.31, "resistivity_times_mean_free_path_along_worst_axis_1e-16_ohm_m2": 27.0}, "structure": {"cell": {"a": 7.919, "c": 3.731}, "sites": [["Y", "4g", 0.1697, 0.6697, 0], ["Au", "4h", 0.3717, 0.8717, 0.5], ["In", "2b", 0, 0, 0.5]], "relaxed_in": "r²SCAN", "starting_structure": "a calculated one from the Materials Project"}, "ground_state": {"method": "r²SCAN", "program": "dft", "energy_above_hull_meV_per_atom": 0, "magnetic_order": "none"}, "notes_on_the_results": {"notes": ["The plasma frequency is 2.96 eV in the ab plane and 5.41 along c, with a root mean square of 3.94.", "The resistivity times λ is 27.0 × 10⁻¹⁶ Ω m² in the ab plane and 9.31 along c, with a harmonic mean of 16.5."]}, "run_times": {"this_property": ["r²SCAN single point with band energies (10 atoms, 192 k-points, bands at 48 k-points): 18 s on 4 vCPUs (AMD EPYC).", "r²SCAN single point with band energies, 8 runs (10 atoms, 192 k-points): from 9 s (bands at 100 k-points) to 60 s (bands at 1,530 k-points) on 16 vCPUs, summing to 3.2 min.", "BoltzTraP2, band interpolation and Boltzmann transport, 5 runs (10 atoms, 8 bands): from 8 s (48 irreducible k-points) to 18 s (1,530 irreducible k-points) on 4 vCPUs (AMD EPYC), summing to 63 s.", "Together these used 57 vCPU-minutes."]}}